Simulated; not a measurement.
{"formula": "LaMgCo", "space_group": "Cmcm", "property": "electric field gradients and quadrupole couplings", "method": {"name": "r²SCAN", "program": "dft", "known_error": "In our tests on 74 crystals, none a known magnet or with a U, 83 quadrupole couplings lay typically 10% from the measured ones, but small ones can be far off, and in four salts with nearly degenerate d orbitals Fe's Mössbauer splittings were mostly 1.6 to 3 times too large."}, "notes": ["The gradients are for atoms at rest. Vzz is the tensor's principal value of largest size. A coupling is the size of eQVzz/h, for the isotope's tabulated quadrupole moment Q (Stone, IAEA, INDC(NDS)-0833, 2021).", "The gradients are those of the magnetic state, whose order, uneven filling of the orbitals or slight distortion can give a site a gradient or an asymmetry that the structure's symmetry forbids. Where it makes a site's atoms differ, the largest is given. An NQR line leaves out the hyperfine field of that order, which would split it.", "The remaining notes are on the crystal's structure and ground state.", "r²SCAN puts the magnetic metals Cr, Fe and Co too low in energy beside many of their compounds, so one that has been made can seem unstable, most of all where that element is among its competing phases.", "r²SCAN can give a metal moments that are too large, or that the real one lacks, and can choose the wrong order."], "caution": "Some of these results are doubtful; see the notes after them.", "values": {"sites": {"La": {"Vzz_1e21_V_per_m2": -6.48, "asymmetry": 0.24, "isotope": "139La", "quadrupole_coupling_size_MHz": 32.3, "highest_NQR_line_MHz": 6.88}, "Mg": {"Vzz_1e21_V_per_m2": -0.63, "asymmetry": 0.14, "isotope": "25Mg", "quadrupole_coupling_size_MHz": 3.05, "highest_NQR_line_MHz": 0.912}, "Co": {"Vzz_1e21_V_per_m2": -3.6, "asymmetry": 0.46, "Vzz_axis": "along b", "isotope": "59Co", "quadrupole_coupling_size_MHz": 36.6, "highest_NQR_line_MHz": 7.66}}}, "structure": {"cell": {"a": 4.186, "b": 17.817, "c": 3.924}, "sites": [["La", "4c", 0, 0.0928, 0.25], ["Mg", "4c", 0, 0.2942, 0.25], ["Co", "4c", 0, 0.4686, 0.25]], "relaxed_in": "r²SCAN", "starting_structure": "a calculated one from the Alexandria database"}, "ground_state": {"method": "r²SCAN", "program": "dft", "energy_above_hull_meV_per_atom": 77, "magnetic_order": "antiferromagnetic"}, "notes_on_the_results": {"notes": ["By Löwdin's projections, Co's d orbitals hold 7.83 electrons, and dxy + dx²−y² − (dxz + dyz)/2 − dz² is −0.09, with z along the axis of Vzz. These counts move charge from anions to cations, so they compare only between sites with like neighbours, and to about 0.03 electron. A positive imbalance makes Vzz more positive, but uneven p orbitals, which aren't counted, often outweigh it.", "At La and Mg, a coarser mesh of k-points may change the gradient by up to a quarter, or by 0.04 × 10²¹ V/m² where it is small."]}, "run_times": {"this_property": ["r²SCAN single point with electric field gradients, 2 runs (12 atoms, spin-polarised): 39 s (320 k-points) and 68 s (660 k-points) on 16 vCPUs (AMD EPYC).", "r²SCAN single point (12 atoms, 320 k-points, spin-polarised): 46 s on 16 vCPUs (AMD EPYC).", "Together these used 41 vCPU-minutes."]}}